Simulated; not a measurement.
{"formula": "Ti4VTe8", "space_group": "R-3m", "property": "relaxed structure and formation energy", "method": {"name": "r²SCAN+rVV10", "program": "dft"}, "notes": ["A learned potential took the relaxation's first steps, and DFT finished it. No distortion of lower symmetry was looked for, except any that an order of spins or orbitals brings, so the crystal may be unstable against one.", "The values with spin–orbit coupling rest on a further run, with no atom moved and the spins started along c. All the others leave it out.", "The hull is built from a list of measured and predicted phases of these elements, in the same method. Most of those were relaxed by a learned potential and then loosely by DFT, which in a few left the potential's cell as it was.", "In our tests the cohesive energies of 22 transition metals missed by 0.4 eV per atom on average, and a compound carries its elements' errors in proportion.", "The states at the Fermi level are averaged over about 0.1 eV.", "A label such as Ti1 counts that element's sites, in the structure's order.", "The formation energy is relative to ω-Ti (lower in r²SCAN+rVV10 than its usual form), bcc V and trigonal Te.", "Our list of phases has no other structure of this formula, so none was compared.", "r²SCAN+rVV10 can give a metal moments that are too large, or that the real one lacks, and can choose the wrong order."], "values": {"formation_energy_eV_per_atom": -0.763, "energy_above_hull_meV_per_atom": 61, "cohesive_energy_eV_per_atom": 4.2, "band_gap_eV": 0.0, "states_at_fermi_level_per_eV_per_atom": 0.51, "unenhanced_sommerfeld_coefficient_mJ_per_K2_per_mol_of_atoms": 1.2, "density_g_per_cm3": 6.08, "volume_Å3_per_atom": 26.54, "magnetic_order": "ferrimagnetic", "kind_of_order_is_decided_in_this_method": true, "net_moment_μB_per_formula_unit": 0.91, "formation_energy_with_spin_orbit_eV_per_atom": -0.757, "band_gap_with_spin_orbit_eV": 0.0, "states_at_fermi_level_with_spin_orbit_per_eV_per_atom": 0.54, "dimensions_of_bonding": 3, "is_polar": false, "nearest_neighbours_Å": {"Ti–Te": 2.78, "V–Te": 2.8}, "neighbours": {"Ti1": "6 Te at 2.78 Å [TiTe₆ octahedron, angles 87 to 93°]", "Ti2": "6 Te (2 at 2.78 and 4 at 2.80 Å) [TiTe₆ octahedron]", "V": "6 Te at 2.80 Å [VTe₆ octahedron]", "Te1": "3 Ti at 2.78 Å", "Te2": "3 Ti (1 at 2.78 and 2 at 2.80 Å) and 1 V at 2.80 Å"}, "shortest_distances_of_other_pairs_Å": {"Ti–Ti": 3.84}, "lowest_mixture_of_other_formulas": [{"formula": "Ti2VTe4", "space_group": "C2/m", "share_of_atoms": 0.538, "formation_energy_eV_per_atom": -0.818, "structure_is_from": "the Materials Project"}, {"formula": "TiTe2", "space_group": "P-3m1", "share_of_atoms": 0.462, "formation_energy_eV_per_atom": -0.83, "structure_is_from": "the Materials Project"}], "energy_above_that_mixture_meV_per_atom": 61}, "structure": {"cell": {"a": 7.671, "c": 20.307}, "sites": [["Ti", "3a", 0, 0, 0], ["Ti", "9e", 0.5, 0, 0], ["V", "3b", 0, 0, 0.5], ["Te", "6c", 0, 0, 0.2509], ["Te", "18h", 0.1655, 0.8345, 0.0835]], "relaxed_in": "r²SCAN+rVV10", "before_relaxation": {"source": "a calculated one from the Alexandria database", "space_group": "R-3m", "cell": {"a": 7.624, "c": 20.498}, "sites": [["Ti", "3a", 0, 0, 0], ["Ti", "9e", 0.5, 0, 0], ["V", "3b", 0, 0, 0.5], ["Te", "6c", 0, 0, 0.2503], ["Te", "18h", 0.1654, 0.8346, 0.0844]]}}, "notes_on_the_results": {"notes": ["Through its 6 Te, Ti1 shares edges with 6 Ti, and corners with 6 V. Through its 6 Te, Ti2 shares edges with 6 Ti and 2 V. Through its 6 Te, V shares edges with 6 Ti, and corners with 6 Ti."], "on_the_method": {"known_error": "On compounds with a large volume per atom in our tests, it missed measured formation enthalpies by 0.06 eV per atom and volumes by 1.7% on average. Its competing phases and elements may have used any of our builds. Put on one zero, their energies agreed within 0.13 meV per atom in nine of ten, but about one magnetic run in fifty ended in another state."}}, "run_times": {"relaxation_and_ground_state": ["The learned potential PET-OMat, first guess at the structure, which DFT may not use (13 atoms): 15 s on 4 vCPUs (AMD EPYC).", "r²SCAN+rVV10 single point, 3 runs (13 atoms): from 22 s (5×5×5 k-mesh, light settings) to 32 s (4×4×4 k-mesh, spin-polarised, light settings) on 4 vCPUs (Intel Xeon), summing to 84 s.", "r²SCAN+rVV10 single point, 10 runs (spin-polarised): from 10 s (13 atoms, 200 k-points, light settings) to 2.6 min (26 atoms, 100 k-points, light settings) on 16 vCPUs, summing to 6.1 min.", "r²SCAN+rVV10 relaxation (13 atoms, 5×5×5 k-mesh, spin-polarised, 6 steps): 27 s on 16 vCPUs (Intel Xeon).", "r²SCAN+rVV10 single point with band energies (13 atoms, 320 k-points, bands at 90 k-points, spin-polarised): 66 s on 16 vCPUs (Intel Xeon).", "r²SCAN+rVV10 single point with density of states (13 atoms, 4×4×4 k-mesh, 8×8×8 k-mesh for the density of states, spin-polarised): 34 s on 16 vCPUs (Intel Xeon).", "r²SCAN+rVV10+SOC single point with density of states (13 atoms, 4×4×4 k-mesh, 8×8×8 k-mesh for the density of states): 86 s on 16 vCPUs (Intel Xeon).", "Together these used 2.7 vCPU-hours."]}}